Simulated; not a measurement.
{"formula": "C", "crystal": "diamond", "space_group": "Fd-3m", "property": "how much a point defect lowers the lattice thermal conductivity", "of": {"defect": "Cr on C's site", "site": "8a (0.125, 0.125, 0.125)", "charge": 1, "unpaired_electrons": 1, "guest's_distance_from_that_site_in_r²SCAN_Å": 0.0, "masses_amu": {"Cr": 52.0, "C": 12.0}, "1e20_per_cm3_as_percent_of_the_atoms": 0.056}, "series": ["Defects on C's site in diamond, at a charge of +1, as scatterers of heat", "Cr on C's site in diamond, at each charge, as a scatterer of heat", "Cr on C's site in different crystals, at a charge of +1, as a scatterer of heat"], "method": {"programs": "VASP 6.6.1 for the forces, phono3py 4.13 for three-phonon scattering and the Boltzmann equation, FourPhonon 1.3 for four-phonon scattering, and our own scripts for the sum over the three lowest branches, isotope scattering (by Tamura's formula), relaxations, force constants and T-matrix", "steps": ["The defect's spin and starting structure were taken from a separate search of ours in VASP, among several structures.", "It was relaxed in r²SCAN in supercells of 64 and 216 sites, and from r²SCAN's structure in HSE06 and in PBEsol in 64, each at that method's own lattice constants, in a uniform background charge, with its spin held. Since one k-point can distort a defect in the small supercell, r²SCAN relaxed it there with 4 symmetric ones, and the force that one alone then leaves was taken out of the other two methods' relaxations. Its distances and stretching constants are given for the large supercell in r²SCAN, and for the small one in the other two.", "In each of those, force constants were calculated for the guest and its first neighbours, and for any far-moved or spin-bearing atoms and their neighbours, by moves of ±0.02 Å, with symmetry used for equivalent atoms. In r²SCAN's small supercell that was done for the nearest 17 atoms, out to about the second neighbours, and every method takes the outer ones' part from there. HSE06 and PBEsol take the change from the small supercell to the large one from r²SCAN. Further out, to about 7 Å, the change in the force constants comes from the defect's strain and the pure crystal's third-order constants.", "Each phonon's rate of scattering is the T-matrix's, which holds to all orders for one defect in an endless crystal (after Mingo and others, 2010). It's averaged over the defect's orientations, multiplied by the concentration, and added to the phonon's other rates. A rate that is given for a frequency is a weighted mean over the phonons within about 12% of it, each scaled to it as the fourth power (or within about 20% and as the square, for the pure crystal's). So near a sharp resonance it can be far from the rate at that very frequency. Mass and bonds interfere, so their separate parts don't add up to the whole. A resonance here is a frequency at which one scattering channel's phase shift rises through an odd multiple of π/2, where that channel scatters as strongly as it can. It may be sharp or very broad, and is counted only if the shift goes on by at least 0.1π before it falls back. The shifts are found with the crystal's spectrum smoothed over about 0.2% of its highest frequency, so a resonance that needs a sharper feature of that spectrum, such as a flat band's edge, isn't counted. In 200 tests on coarser grids of frequencies and wavevectors, 96% gave the same result within 3%. In the others the lowest resonance moved by up to 60%, or was found on only one grid.", "The pure crystal was relaxed in each method, at 0 K and with no thermal expansion. HSE06's was relaxed in r²SCAN with the hybrid's change in the forces and stress added, as found in a supercell of 64 atoms.", "Its harmonic force constants come from moving each atom by ±0.02 Å, in r²SCAN in a supercell of 216 atoms. HSE06's and PBEsol's are those, plus the method's own difference from r²SCAN in 64 atoms. Each supercell has one k-point, away from Γ, and a cutoff of 420 eV.", "Its third- and fourth-order constants were fitted to the forces in small, randomly shaken supercells, in r²SCAN and in PBEsol. HSE06 has no fit of its own. It takes r²SCAN's, with the third order multiplied by 1.06, the ratio of the two methods' cubic forces in one shaken supercell.", "The conductivity is the lattice's alone, with three-phonon, four-phonon and natural isotope scattering, and is a mean over directions unless one is named. Relaxation times were summed over a mesh of 29,791 wavevectors, except in the three lowest branches, which our own script summed over 6,000 distinct ones that crowd towards Γ. There the three- and four-phonon rates are interpolated, with the three-phonon ones near Γ calculated on meshes two and four times as fine. For longer waves than were calculated, both are taken to fall as the square of the frequency. What the full solution of the Boltzmann equation adds to the relaxation times' result was taken from a mesh of 9,261 wavevectors, and the tunnelling between branches was added."], "known_error": "This method missed our pass mark against measurements at 300 K. For 11 impurities that give few free carriers, r²SCAN's added thermal resistivity is typically off by a factor of 1.6, either way, where the mark was 1.5. The worst three are off by 2.5 to 3, and the conductivity itself typically by 22%. Of 21 pairs of their samples that differ clearly, 15 are in the right order. A twelfth impurity gave no result. It's much worse for dopants that give free carriers. For five in Si, 3C-SiC and GaN, the measured added resistivity is typically four times r²SCAN's, and can be far more, probably because the carriers' own scattering is left out. So these values aren't those of a crystal with that many free carriers. The change in the force constants is cut off beyond the nearest atoms, in every method alike. Against r²SCAN's own forces for a frozen sound wave, on ten dopants, that put the bonds' part of the scattering off by about 10% in the middle of the acoustic band, and by a typical factor of 1.5 (2.7 at worst) at the lowest frequencies tested, either way. Against published calculations of 12 defects, r²SCAN's added resistivity is within 40% for nine. For three shallow dopants it's about two to four times smaller than theirs, which we haven't explained."}, "results": {"r²SCAN": {"mean_conductivity_at_300_K_without_free_carriers_W_per_m_K": {"pure": 2250, "1e17 per cm³": 2220, "1e18 per cm³": 2040, "1e19 per cm³": 1320, "1e20 per cm³": 449, "1e21 per cm³": 129}, "defects_per_cm3_that_lower_it_by": {"a tenth": 1.1e+18, "half": 1.5e+19}, "with_1e20_defects_per_cm3": {"fall_at_300_K_percent": 80, "added_thermal_resistivity_at_300_K_m_K_per_kW": 1.8, "conductivity_at_300_K_with_part_of_the_scattering_W_per_m_K": {"the change of mass alone": 644, "the change of the bonds alone": 504}, "other_conductivities_W_per_m_K": {"at 200 K": {"pure": 4770, "with_defects": 687}, "at 400 K": {"pure": 1540, "with_defects": 409}, "at 600 K": {"pure": 964, "with_defects": 370}, "with boundaries that limit free paths to 20 nm, at 300 K": {"pure": 77.9, "with_defects": 60.0}, "with boundaries that limit free paths to 100 nm, at 300 K": {"pure": 314, "with_defects": 151}, "with boundaries that limit free paths to 1000 nm, at 300 K": {"pure": 1220, "with_defects": 265}}, "below_which_half_of_the_heat_is_carried_by_relaxation_times_at_300_K": {"frequency_THz": {"pure": 14}, "free_path_nm": {"pure": 500}}, "mean_scattering_rates_of_phonons_at_300_K_per_ns": {"4 THz": {"by_the_defects": 4.3, "by_their_mass_alone": 0.58, "by_their_bonds_alone": 1.6, "in_the_pure_crystal": 4.3}, "6 THz": {"by_the_defects": 590, "by_their_mass_alone": 4.2, "by_their_bonds_alone": 12, "in_the_pure_crystal": 8.7}, "8 THz": {"by_the_defects": 95, "by_their_mass_alone": 24, "by_their_bonds_alone": 110, "in_the_pure_crystal": 13}, "12 THz": {"by_the_defects": 130, "by_their_mass_alone": 360, "by_their_bonds_alone": 320, "in_the_pure_crystal": 19}, "16 THz": {"by_the_defects": 190, "by_their_mass_alone": 97, "by_their_bonds_alone": 190, "in_the_pure_crystal": 21}, "24 THz": {"by_the_defects": 120, "by_their_mass_alone": 74, "by_their_bonds_alone": 120, "in_the_pure_crystal": 40}}}, "lowest_resonance": {"frequency_THz": 5.9}, "the_guest's_neighbours": [{"to": "4 C", "distance_Å": 1.78, "stretching_constant_eV_per_Å2": 27.8}], "C's_neighbours_in_the_pure_crystal": [{"to": "4 C", "distance_Å": 1.54, "stretching_constant_eV_per_Å2": 13.8}], "principal_stiffnesses_against_moving_that_atom_alone_eV_per_Å2": {"Cr": [34.1, 34.1, 38.2], "C in the pure crystal": [46.2, 46.2, 46.2]}}, "HSE06": {"no_result": "The electrons didn't reach self-consistency in HSE06 by any of the solvers that were tried. "}, "PBEsol": {"no_result": "Relaxed in PBEsol, in the small supercell, its highest filled level lies only 0.05 eV below the lowest empty one of that spin. Its vibrations would then mix those levels, which force constants don't describe."}}, "agreement": "Fewer than two methods gave a result, so there's nothing to compare.", "structure": {"host": {"cell_in_Å": {"r²SCAN": {"a": 3.561}, "HSE06": {"a": 3.543}, "PBEsol": {"a": 3.555}}, "sites_in_r²SCAN": [["C", "8a", 0.125, 0.125, 0.125]], "origin_choice": 2, "starting_structure": "a measured one from the Crystallography Open Database"}, "the_guest's_place_in_r²SCAN_as_fractions_of_the_cell": [0.125, 0.125, 0.125], "nearby_atoms_in_r²SCAN_in_Å_from_the_guest_with_x_along_a_and_y_in_the_plane_of_a_and_b": [["Cr", 0.0, 0.0, 0.0], ["C", 1.04, -1.02, 1.02], ["C", 1.04, 1.02, -1.02], ["C", -1.04, 1.02, 1.02], ["C", -1.04, -1.02, -1.02], ["C", 0.0, 1.8, 1.8], ["C", 0.0, -1.8, -1.8], ["C", 0.0, 1.8, -1.8], ["C", 0.0, -1.8, 1.8], ["C", -1.82, -1.81, -0.01], ["C", -1.82, 0.01, 1.81], ["C", 1.82, 1.81, -0.01], ["C", 1.82, 0.01, -1.81], ["C", -1.82, -0.01, -1.81], ["C", -1.82, 1.81, 0.01], ["C", 1.82, -1.81, 0.01], ["C", 1.82, -0.01, 1.81]]}, "notes": {"on all the methods": ["These values are for this defect alone, spread at random, with no clusters or precipitates. The higher concentrations may be far more than the crystal can dissolve.", "A charged defect comes with free carriers or with other defects that balance its charge, and their own scattering is left out, as is any heat that carriers conduct. For a shallow dopant, the free carriers can scatter more than the dopant does.", "Scattering by the defect's spin, or by its hopping between equivalent distortions, is left out.", "Spin–orbit coupling is left out.", "In r²SCAN, the added resistivity at 1e20 per cm³ changes by 1.2% without the finest mesh of wavevectors, by relaxation times, and by under 0.1% if the second neighbours' own force constants come from the strain alone.", "The pure crystal's own force constants and scattering rates were calculated once beforehand, in 65 core-hours, which the runs below leave out.", "VASP prints its BRMIX warning once in a charged cell's first, rough run, since that starts from neutral atoms' density. That one is harmless."], "on r²SCAN": ["Its highest filled level lies only 0.15 eV below the lowest empty one of that spin. The force constants are sensitive to that gap, and phonons may also scatter by exciting the electrons, which is left out.", "Left free, it lost some of the symmetry of r²SCAN's structure in the small supercell, but gained only 3 meV by that. The single k-point lacks that symmetry too and is the likely cause, so it was relaxed again with the symmetry held, and that is the structure used."]}, "run_times": ["r²SCAN relaxation in VASP, 3 runs (64 to 216 atoms): 454 to 824 s each on 32 vCPUs (Intel Xeon).", "r²SCAN relaxation in VASP (64 atoms): 84 s on 16 vCPUs (Intel Xeon).", "r²SCAN force constants in VASP (64 atoms): 1,185 s on 16 vCPUs (Intel Xeon).", "the change in the force constants, and the supercell's stability, 3 runs: 1 to 3 s each on 4 vCPUs (AMD EPYC, Intel Xeon).", "r²SCAN force constants in VASP, 5 runs (216 atoms): 1,068 to 2,674 s each on 32 vCPUs (AMD EPYC, Intel Xeon).", "the T-matrix, and the Boltzmann equation in phono3py: 418 s on 16 vCPUs (AMD EPYC).", "the scattering's phase shifts, for any resonances: 73 s on 16 vCPUs (AMD EPYC).", "HSE06 relaxation in VASP, 2 runs (64 atoms): 247 to 403 s each on 16 vCPUs (AMD EPYC).", "HSE06 single point, with the orbitals' phases, in VASP (64 atoms): 216 s on 16 vCPUs (AMD EPYC).", "force constants in VASP, with no result: 5,988 s on 16 vCPUs (AMD EPYC).", "PBEsol relaxation in VASP (64 atoms): 146 s on 16 vCPUs (AMD EPYC)."]}